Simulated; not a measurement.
{"formula": "K3Y(BO3)2", "space_group": "Pnnm", "property": "dielectric response", "method": {"name": "r²SCAN perturbation theory, at 0 K", "program": "dft", "known_error": "In our tests against measurements, in r²SCAN, electronic permittivities of main-group and closed-shell compounds were typically 4% too high (65 crystals), and static ones under 20 were 4% off (85, mostly measured at room temperature)."}, "notes": ["The indices and the reflectance, at normal incidence, hold well below the gap and above the vibrations, and the polarisability is by Clausius and Mossotti's relation. A single permittivity is a mean over directions, and the single index and the reflectance follow from the mean electronic permittivity. The principal indices are listed lowest first, and the birefringence is their spread.", "Tensors have x along a and y in the plane of a and b, and a Born tensor is that of the atom at its site's listed position, with a row for each direction of the field. An element's sites are numbered in the structure's order.", "The listed frequencies are harmonic, at Γ and transverse, with each degenerate set given once. Stability away from Γ wasn't calculated.", "The remaining notes are on the crystal's structure and ground state.", "The gap in r²SCAN is typically 20 to 30% too narrow, by our tests."], "values": {"static_permittivity": 8.94, "electronic_permittivity": 2.7, "ionic_permittivity": 6.24, "refractive_index": 1.64, "principal_refractive_indices": [1.593, 1.664, 1.67], "birefringence": 0.077, "reflectance_below_the_gap": 0.059, "electronic_polarisability_Å3_per_formula_unit": 15.2, "static_permittivity_tensor": [[11.5, 0, 0], [0, 7.68, 0], [0, 0, 7.69]], "electronic_permittivity_tensor": [[2.54, 0, 0], [0, 2.77, 0], [0, 0, 2.79]], "born_charges_e": [{"site": "K1", "mean": 1.17, "tensor": [[1.36, 0.02, 0], [0.02, 1.1, 0], [0, 0, 1.04]]}, {"site": "K2", "mean": 1.14, "tensor": [[1.03, -0.15, 0], [-0.11, 1.2, 0], [0, 0, 1.2]]}, {"site": "Y", "mean": 4.01, "tensor": [[3.89, -0.19, 0], [-0.03, 4.07, 0], [0, 0, 4.07]]}, {"site": "B", "mean": 2.16, "tensor": [[0.72, 1.12, 0], [0.92, 2.75, 0], [0, 0, 3.01]]}, {"site": "O1", "mean": -1.98, "tensor": [[-1.55, -0.97, 0], [-0.92, -2.92, 0], [0, 0, -1.46]]}, {"site": "O2", "mean": -1.96, "tensor": [[-1.41, -0.39, 0.42], [-0.41, -1.81, 0.66], [0.52, 0.67, -2.65]]}], "infrared_active_frequencies_cm-1": [32, 67, 71, 101, 113, 125, 156, 181, 183, 188, 192, 202, 202, 203, 214, 226, 228, 258, 267, 281, 298, 587, 591, 601, 756, 761, 953, 955, 1203, 1208, 1215], "permittivity_that_each_adds": [0.02, 0.0, 1.51, 0.05, 0.05, 0.1, 0.07, 0.31, 0.14, 0.09, 0.01, 0.38, 0.01, 0.1, 0.01, 0.12, 0.26, 1.22, 1.06, 0.07, 0.21, 0.0, 0.0, 0.0, 0.03, 0.0, 0.0, 0.0, 0.21, 0.19, 0.04], "other_optical_frequencies_cm-1": [69, 76, 93, 98, 108, 129, 146, 150, 151, 152, 170, 179, 184, 186, 192, 233, 239, 245, 249, 261, 262, 267, 284, 346, 590, 593, 597, 598, 613, 758, 766, 956, 974, 1198, 1203, 1204, 1205, 1339], "highest_polar_longitudinal_frequency_cm-1": 1338}, "structure": {"cell": {"a": 6.8, "b": 9.366, "c": 5.533}, "sites": [["K", "2a", 0, 0, 0], ["K", "4g", 0.2286, 0.3322, 0], ["Y", "2d", 0, 0.5, 0.5], ["B", "4g", 0.2366, 0.666, 0], ["O", "4g", 0.3071, 0.8046, 0], ["O", "8h", 0.2002, 0.5968, 0.2164]], "relaxed_in": "r²SCAN", "starting_structure": "a calculated one from the Materials Project"}, "ground_state": {"method": "r²SCAN", "program": "dft", "energy_above_hull_meV_per_atom": 0, "magnetic_order": "none"}, "notes_on_the_results": {"notes": ["Of the 6.24 that the ions add to the mean permittivity, 1.51 comes from the vibration at 71 cm⁻¹ (kinetic energy 79% K and 11% O), 1.22 from that at 258 cm⁻¹ (53% O and 39% Y) and 1.06 from that at 267 cm⁻¹ (53% O and 36% Y). The polar vibrations' mean frequency, weighted by what each adds and taken over inverse squares, is 127 cm⁻¹. That leaves out those under 71 cm⁻¹, which together add only 0.02.", "The lowest optical vibration's kinetic energy is 83% K, and the highest one's 68% B and 32% O.", "The structure's symmetry forbids piezoelectricity."]}, "run_times": {"this_property": ["r²SCAN DFPT Γ-point phonons, permittivity and Born charges with their ground state (24 atoms, 36 k-points, further k-points of its own for the field's response): 52 s on 16 vCPUs (AMD EPYC)."]}}